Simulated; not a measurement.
{"material": "amorphous SiO₂/largely crystalline HfO₂ with an oxide layer of 75% Sc and 25% P", "family": "dipole layers between amorphous silica and largely crystalline hafnia", "design": {"dopant": "P", "codopant": "Sc", "share": 75}, "added_cations_1e14_per_cm2": {"P": 1.81, "Sc": 5.44}, "method": "Learned potentials made this structure. NEP89 quenched the two films, and PET-MAD relaxed them, and then, with every mass set to 25 u, melted the middle of the stack at 5000 K, held it at 3200 K for 4.5 ps, cooled it to 1400 K in 9 ps and then to 100 K, and relaxed it. r²SCAN at 500 eV (PAW, Γ point, dipole correction) then relaxed it for up to 12 steps, towards 0.12 eV/Å. Atoms tagged 0 stayed where the potentials put them, and those tagged 2 moved as one body. The undoped stacks' and crystalline oxides' values were calculated beforehand in the DFT code, with the same PAW files. A threshold shift is the vacuum step of a blank, which is the same stack with a layer of HfO₂, less this stack's. In trials with P alone, no chain of bonds joined the silica to the hafnia in 3 of 16 cells. The shift of such a cell is that of two separate faces with the oxide between them, and not of a bonded gate stack.", "check_against_measurements": "This method missed its check: for six elements, differences between mean shifts were 0.32 V off, where 0.25 was allowed and predicting no change gives 0.44. That supports a large change's direction, and not its size. The other quantities are unchecked. No measured shift was compared for P. Measured with Sc alone, in other stacks: −0.05 V for a whole film of its oxide, with fixed charge taken out (Adachi et al., ECS Transactions 11(4), 157, 2007).", "limits": "There is no silicon channel, gate metal or fixed charge, and the layer was put at the interface by hand. The potentials have no explicit long-range electrostatics. PET-MAD's energies favour large dipoles more than r²SCAN's do, so it probably exaggerates differences between layers. The slab's free faces can set its gap. The melt's height is fixed by an assumed volume for each oxide, which the added thickness mostly repeats.", "note": "This is one small glass. Its step scatters from glass to glass by 0.6 to 1.2 V, depending on the layer, so only the mean of many is a prediction. A state's shares are as the DFT code divides it among the atoms, and another division would give other shares.", "zero_of_the_shifts": "The blank only adds HfO₂ to HfO₂, which should shift nothing, yet its vacuum step lies 0.26 ± 0.05 V from that of the stack with no layer, for an unknown cause. So the zero of these shifts is unsure by about that much, and those from the blank were mostly more negative than the measured ones. This layer's mean shift is negative from the blank and positive from the stack with no layer, so the calculation doesn't show which way it moves a threshold.", "threshold_shift_of_all_cells_V": {"mean": -0.219, "standard_error": 0.077, "cells": 128, "mean_from_the_stack_with_no_layer": 0.046}, "r2SCAN": {"vacuum_step_hafnia_less_silica_eV": -1.455, "slab_gap_eV": 4.33, "highest_filled_state_shares": {"O": 0.93, "Si": 0.0, "Hf": 0.02, "Sc": 0.04, "P": 0.0}, "lowest_empty_state_shares": {"O": 0.4, "Si": 0.0, "Hf": 0.6, "Sc": 0.0, "P": 0.0}, "threshold_shift_V": -0.168, "largest_force_left_eV_per_angstrom": 0.058, "dopants": {"P": {"effective_coordination_number": 3.97, "oxygen_bond_angstrom": 1.538, "share_of_its_oxygens_on_Si": 0.0, "share_of_its_oxygens_on_Hf": 1.0}, "Sc": {"effective_coordination_number": 4.82, "oxygen_bond_angstrom": 2.073, "share_of_its_oxygens_on_Si": 0.13, "share_of_its_oxygens_on_Hf": 0.83}}, "Si_O_Si_bridges": 47, "oxygens_on_one_Si": 2, "O_O_bonds": 0}, "structure_from_the_learned_potentials": {"cell_angstrom": [10.5, 10.5, 29.0], "elements": "O Si O Si O O O Si Si Si Si O O O O O O O Si O O O O O O O O Si Si O O O Si Si Si Si O O O O O Si O Si Si O O Si O O O Si Si Si O O Si O O O O O O O O O O Si Si O O Si O O O O Hf O Hf O Hf O O O O O O O Hf O O O O Hf O Hf Hf Hf Hf Hf O O O O O O O O Hf Hf O O O O O O O O Hf Hf O O Hf O Hf O O Hf O Hf O Hf O O Hf O Hf O Hf Hf O Hf O O O O Sc Sc O Sc O Sc O O P O O O O Sc O P O O O Sc", "tags": "1110001101110111100011001101110100101100111100011110000000010000010000011221121111111212211212212211222212111121112221121222222221121121221211221111111111111111111111", "positions_angstrom": [[8.785, 4.82, 12.612], [3.344, 2.139, 11.974], [6.418, 2.394, 9.93], [8.991, 2.382, 6.381], [5.299, 9.043, 7.28], [9.316, 6.219, 5.295], [2.657, 0.78, 12.614], [8.854, 1.096, 11.664], [4.609, 7.704, 7.863], [2.112, 4.87, 11.349], [6.233, 2.585, 11.547], [1.888, 10.328, 10.297], [9.418, 9.768, 7.642], [10.011, 1.902, 12.428], [6.974, 5.509, 9.658], [2.748, 6.365, 11.272], [4.409, 5.021, 9.637], [3.86, 3.095, 8.168], [1.38, 1.75, 6.74], [6.755, 5.609, 5.287], [2.784, 3.667, 12.293], [4.319, 7.792, 9.45], [10.026, 8.776, 5.294], [5.055, 3.831, 6.028], [6.02, 4.181, 11.691], [8.739, 1.22, 10.024], [8.08, 2.36, 7.735], [3.958, 7.437, 11.01], [9.674, 5.731, 11.647], [9.576, 7.318, 12.022], [10.437, 7.407, 7.493], [7.47, 1.795, 12.239], [5.292, 5.45, 5.961], [2.692, 6.386, 6.312], [2.665, 0.904, 9.394], [8.342, 5.941, 8.921], [5.316, 6.666, 11.474], [9.508, 5.576, 10.01], [0.071, 2.704, 6.653], [8.96, 0.892, 5.676], [1.948, 4.362, 9.809], [2.286, 9.879, 11.806], [0.665, 5.091, 12.071], [10.051, 8.794, 11.538], [9.948, 10.167, 6.144], [8.339, 5.241, 7.48], [8.464, 3.611, 5.462], [7.499, 1.564, 9.029], [8.993, 9.974, 11.901], [0.948, 9.128, 12.323], [4.917, 1.984, 12.295], [4.161, 2.634, 6.646], [5.199, 0.071, 7.795], [8.218, 5.172, 5.861], [0.951, 0.298, 6.142], [2.693, 2.35, 5.974], [10.4, 7.28, 5.862], [2.547, 5.174, 7.405], [3.906, 0.121, 8.773], [10.272, 8.692, 9.921], [8.208, 7.57, 8.762], [5.4, 6.366, 7.328], [3.919, 6.022, 5.278], [6.625, 0.3, 8.503], [1.715, 1.569, 8.303], [3.175, 2.048, 10.388], [4.995, 1.237, 6.669], [9.597, 8.398, 8.492], [3.162, 4.442, 8.733], [3.12, 7.67, 7.206], [1.366, 6.71, 5.46], [5.702, 5.335, 10.603], [8.145, 6.679, 16.636], [1.672, 9.765, 23.718], [1.673, 6.267, 23.722], [10.457, 2.868, 20.089], [4.179, 4.562, 19.58], [1.671, 2.764, 23.718], [1.51, 3.086, 16.995], [0.148, 6.356, 20.073], [3.577, 1.379, 19.609], [0.427, 4.893, 17.84], [0.718, 3.952, 15.276], [5.417, 6.234, 20.022], [5.191, 9.751, 20.022], [4.077, 4.517, 21.709], [2.347, 7.107, 16.574], [9.327, 4.523, 21.708], [2.823, 8.016, 23.294], [4.992, 7.573, 17.725], [10.33, 9.662, 20.09], [9.331, 8.015, 21.709], [6.587, 9.434, 16.696], [2.82, 1.015, 23.291], [6.598, 1.018, 21.905], [2.147, 10.048, 17.122], [0.237, 9.765, 22.189], [5.488, 6.267, 22.193], [6.538, 10.351, 18.474], [4.148, 7.902, 19.502], [9.324, 1.022, 21.706], [1.352, 4.517, 21.904], [9.364, 9.769, 23.657], [9.362, 2.769, 23.658], [5.177, 5.702, 15.638], [9.365, 6.267, 23.664], [8.164, 6.13, 19.532], [10.373, 6.586, 15.192], [9.572, 8.164, 16.012], [9.585, 4.67, 19.488], [6.602, 4.518, 21.903], [2.648, 1.54, 16.348], [2.512, 8.677, 18.658], [8.312, 0.804, 18.725], [4.074, 1.016, 21.708], [6.924, 6.266, 23.722], [4.114, 9.768, 23.666], [1.755, 0.721, 18.887], [4.776, 1.123, 16.051], [8.069, 1.017, 23.29], [3.072, 4.514, 16.388], [4.114, 6.264, 23.662], [8.073, 8.016, 23.293], [1.357, 8.016, 21.902], [2.82, 4.514, 23.292], [6.921, 2.769, 23.72], [6.604, 8.015, 21.904], [5.484, 2.768, 22.192], [6.923, 9.765, 23.719], [10.216, 1.029, 19.348], [10.369, 1.967, 17.45], [5.485, 9.766, 22.193], [8.413, 4.032, 17.95], [7.438, 8.558, 18.935], [0.234, 2.767, 22.189], [2.821, 3.157, 18.838], [8.072, 4.517, 23.292], [1.348, 1.016, 21.902], [4.175, 7.621, 15.617], [0.236, 6.268, 22.193], [5.071, 2.732, 20.083], [9.176, 7.948, 19.654], [4.079, 8.022, 21.711], [4.111, 2.766, 23.661], [2.933, 6.146, 19.466], [0.503, 9.594, 16.201], [6.754, 6.558, 18.106], [1.426, 6.809, 18.333], [8.214, 9.267, 14.873], [1.786, 5.868, 15.094], [4.427, 0.552, 18.036], [8.297, 2.295, 17.002], [3.54, 8.829, 11.753], [6.093, 0.272, 14.681], [4.631, 4.471, 16.323], [3.138, 6.846, 14.167], [5.891, 8.265, 14.628], [10.177, 7.848, 17.932], [6.465, 1.491, 17.108], [9.34, 5.028, 16.282], [4.968, 3.142, 15.643], [6.71, 9.437, 15.143], [3.721, 9.659, 15.894], [8.647, 3.373, 15.324], [5.222, 4.561, 17.78], [9.789, 3.448, 13.632]]}, "structure_after_r2SCAN": {"cell_angstrom": [10.5, 10.5, 29.0], "elements": "O Si O Si O O O Si Si Si Si O O O O O O O Si O O O O O O O O Si Si O O O Si Si Si Si O O O O O Si O Si Si O O Si O O O Si Si Si O O Si O O O O O O O O O O Si Si O O Si O O O O Hf O Hf O Hf O O O O O O O Hf O O O O Hf O Hf Hf Hf Hf Hf O O O O O O O O Hf Hf O O O O O O O O Hf Hf O O Hf O Hf O O Hf O Hf O Hf O O Hf O Hf O Hf Hf O Hf O O O O Sc Sc O Sc O Sc O O P O O O O Sc O P O O O Sc", "tags": "1110001101110111100011001101110100101100111100011110000000010000010000011221121111111212211212212211222212111121112221121222222221121121221211221111111111111111111111", "positions_angstrom": [[8.724, 4.73, 12.405], [3.36, 2.162, 11.966], [6.457, 2.406, 9.918], [8.991, 2.382, 6.381], [5.299, 9.043, 7.28], [9.316, 6.219, 5.295], [2.681, 0.797, 12.64], [8.863, 0.964, 11.561], [4.609, 7.704, 7.863], [2.125, 4.899, 11.333], [6.248, 2.603, 11.52], [1.876, 10.353, 10.31], [9.418, 9.768, 7.642], [10.061, 1.717, 12.286], [6.989, 5.522, 9.684], [2.723, 6.393, 11.116], [4.426, 5.018, 9.616], [3.86, 3.095, 8.168], [1.38, 1.75, 6.74], [6.755, 5.609, 5.287], [2.81, 3.696, 12.268], [4.352, 7.831, 9.445], [10.026, 8.776, 5.294], [5.055, 3.831, 6.028], [6.019, 4.189, 11.688], [8.728, 1.117, 9.952], [8.08, 2.36, 7.735], [3.944, 7.458, 10.983], [9.684, 5.686, 11.574], [9.565, 7.267, 11.99], [10.437, 7.407, 7.493], [7.559, 1.849, 12.203], [5.292, 5.45, 5.961], [2.692, 6.386, 6.312], [2.666, 0.907, 9.395], [8.342, 5.941, 8.921], [5.284, 6.669, 11.466], [9.559, 5.57, 9.939], [0.071, 2.704, 6.653], [8.96, 0.892, 5.676], [1.953, 4.335, 9.808], [2.263, 9.9, 11.816], [0.677, 5.138, 12.051], [10.042, 8.743, 11.515], [9.948, 10.167, 6.144], [8.339, 5.241, 7.48], [8.464, 3.611, 5.462], [7.498, 1.553, 9.001], [8.893, 9.855, 11.846], [0.905, 9.162, 12.316], [4.944, 1.978, 12.238], [4.161, 2.634, 6.646], [5.199, 0.071, 7.795], [8.218, 5.172, 5.861], [0.951, 0.298, 6.142], [2.693, 2.35, 5.974], [10.4, 7.28, 5.862], [2.547, 5.174, 7.405], [3.906, 0.121, 8.773], [10.303, 8.669, 9.908], [8.208, 7.57, 8.762], [5.4, 6.366, 7.328], [3.919, 6.022, 5.278], [6.625, 0.3, 8.503], [1.715, 1.569, 8.303], [3.184, 2.045, 10.387], [4.995, 1.237, 6.669], [9.597, 8.398, 8.492], [3.162, 4.442, 8.733], [3.12, 7.67, 7.206], [1.366, 6.71, 5.46], [5.696, 5.347, 10.602], [7.417, 6.401, 16.221], [0.905, 9.476, 23.281], [0.906, 5.978, 23.285], [9.695, 2.586, 19.658], [3.438, 4.264, 19.141], [0.903, 2.476, 23.281], [0.799, 2.779, 16.622], [-0.598, 6.081, 19.645], [2.832, 1.074, 19.17], [-0.313, 4.599, 17.447], [0.005, 3.67, 14.923], [4.677, 5.924, 19.593], [4.451, 9.456, 19.579], [3.31, 4.228, 21.272], [1.659, 6.751, 16.135], [8.559, 4.234, 21.27], [2.056, 7.727, 22.857], [4.281, 7.228, 17.315], [9.573, 9.386, 19.65], [8.563, 7.726, 21.272], [5.559, 9.238, 16.228], [2.052, 0.726, 22.854], [5.831, 0.729, 21.468], [1.412, 9.767, 16.68], [-0.53, 9.476, 21.752], [4.72, 5.978, 21.756], [5.784, 10.08, 18.039], [3.405, 7.592, 19.061], [8.556, 0.733, 21.269], [0.585, 4.228, 21.467], [8.596, 9.48, 23.22], [8.594, 2.481, 23.221], [4.48, 5.361, 15.226], [8.598, 5.978, 23.227], [7.421, 5.881, 19.13], [9.696, 6.31, 14.845], [8.847, 7.873, 15.617], [8.839, 4.399, 19.075], [5.835, 4.229, 21.466], [1.909, 1.237, 15.934], [1.787, 8.38, 18.206], [7.549, 0.55, 18.304], [3.306, 0.728, 21.271], [6.157, 5.978, 23.284], [3.347, 9.479, 23.229], [1.005, 0.446, 18.45], [4.049, 0.766, 15.589], [7.302, 0.728, 22.853], [2.348, 4.185, 15.947], [3.347, 5.976, 23.225], [7.306, 7.727, 22.855], [0.59, 7.727, 21.465], [2.052, 4.226, 22.855], [6.154, 2.48, 23.282], [5.837, 7.726, 21.467], [4.716, 2.479, 21.755], [6.156, 9.477, 23.282], [9.457, 0.754, 18.91], [9.608, 1.704, 17.028], [4.718, 9.477, 21.756], [7.638, 3.806, 17.558], [6.74, 8.31, 18.384], [-0.533, 2.478, 21.752], [2.07, 2.87, 18.418], [7.304, 4.228, 22.855], [0.581, 0.727, 21.465], [3.484, 7.306, 15.231], [-0.531, 5.979, 21.756], [4.314, 2.433, 19.654], [8.433, 7.681, 19.208], [3.312, 7.734, 21.274], [3.344, 2.478, 23.224], [2.194, 5.85, 19.03], [-0.241, 9.316, 15.787], [6.036, 6.195, 17.675], [0.699, 6.497, 17.876], [7.444, 9.036, 14.61], [1.092, 5.553, 14.598], [3.674, 0.27, 17.598], [7.527, 2.049, 16.626], [3.504, 8.834, 11.747], [5.344, -0.034, 14.15], [3.903, 4.13, 15.88], [2.52, 6.523, 13.761], [5.191, 7.94, 14.182], [9.457, 7.543, 17.51], [5.724, 1.214, 16.66], [8.633, 4.768, 15.896], [4.22, 2.802, 15.191], [5.921, 9.156, 14.711], [2.937, 9.34, 15.426], [7.909, 3.121, 14.976], [4.479, 4.2, 17.346], [9.192, 3.104, 13.411]]}, "run_times": ["melt and quench of 2 cells with the learned potential PET-MAD, 64 runs (166 atoms): 2,189 to 5,757 s each on 4 vCPUs (AMD EPYC, Intel Xeon).", "r²SCAN relaxation, 128 runs (166 atoms): 149 to 872 s each on 16 vCPUs (AMD EPYC, Intel Xeon).", "HSE06 single point, 4 runs (166 atoms): 520 to 951 s each on 16 vCPUs (AMD EPYC, Intel Xeon)."]}